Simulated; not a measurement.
{"title": "PF₃ breaking its P–F bond, on bare 4H-SiC(11-20)", "sort": "an etchant's dissociation", "process": "chemical etching, by neutral molecules or atoms in a vacuum, with no ions, light or solvent", "equation": "the surface + PF₃(g) → F (on 1 Si) + PF₂ (on 1 C)", "notation": "A star marks an atom that is bound to the rest of the solid, a dot a dangling bond, and (g) one molecule or atom in the gas.", "surface": "bare 4H-SiC(11-20).", "molecules": ["PF₃, phosphorus trifluoride"], "series": [{"series": "A molecule breaks one of its bonds on a bare surface (the surface: bare 4H-SiC(11-20))", "what_changes": "the etchant", "here": "PF₃"}, {"series": "A molecule breaks one of its bonds on a bare surface (the etchant: PF₃)", "what_changes": "the surface and its site", "here": "bare 4H-SiC(11-20)"}], "method": {"slab": "The slab was cut from the bulk crystal, with 7 atomic layers and a bare, relaxed back. The lowest 3 are held. The best arrangements from annealing with the learned potential PET-MAD-S were at most 0.01 eV lower in DFT. For this record DFT relaxed all but the 48 held atoms of the slab's 112 (Si₅₆C₅₆), in a periodic cell of 10.65 by 10.07 Å at 90° (1.07 nm²) that is 27.5 Å high.", "dft": "Plane-wave PAW DFT, with a cutoff of 570 eV (around which the plane waves fade out), a 2×2 mesh of k-points shifted from Γ by 0.5 and 0.5 of a step, Gaussian smearing of 0.01 eV and a dipole correction. Each gas is one molecule in a box, at the same cutoff. Structures were converged on r²SCAN+rVV10's own forces, to 0.03 eV/Å unless a doubt says otherwise, by our optimiser, in which a learned potential only chooses the next point. Each energy is then a single point with a search for lower electronic states, magnetic ones included. The values in HSE06-D3(BJ), rev-vdW-DF2, RPBE and ωB97M-V are such single points on r²SCAN+rVV10's structures, and not those methods' own minima or saddles. RPBE has no dispersion term, so can put a state that dispersion binds, as it does a large adsorbed molecule, far too high.", "search": "Paths were searched with the potential PET-MAD (PET-MAD-S 1.6, learned from r²SCAN without spin), with D3(BJ) added. From 6 choices of reacting atoms it relaxed 99 poses with the bonds half made, tried to climb from 17 of them to saddles, and drove the bonds from 10 other starts, and found 12 paths, repeats included. The choices were of these sorts: with only F drawn to Si; with F drawn to Si and P to C; with F drawn to Si and P to Si. One of the lowest paths was then tried in DFT. A lower path, or another reaction altogether, may exist. Any barrier between the gas and the path's start wasn't searched for in DFT. Beside those counts, a second search from 36 new starts, with another learned potential, offered DFT no further path. The lowest product was sought from poses of the whole gas, and then by 638 relaxations in another learned potential, with the fragments set down at random sites or as in like cases' products. DFT relaxed 4 of the forms that those searches gave. The times that are listed leave out those searches' runs on the potentials.", "zero_point_terms": "They are harmonic, from the vibrations of 10 atoms at and around the reacting bonds, with all the others held.", "warnings": "The optimiser's points go through the program's interface for dynamics, which can warn of a trajectory's energy whenever the search jumps to an unrelated structure. A real change of electronic state at a given structure shows against its single point, and is then listed as a doubt."}, "known_errors": ["This sort of step hasn't been checked against measurements. Where 17 saddles from the same search were set against experiments, mostly for small molecules on silicon and metals, r²SCAN+rVV10's energy from the gas was off by 0.38 eV on average (70% of their mean size), and too low in 16.", "In a random 44 steps with a whole barrier, a harder search from another seed moved that by a mean 0.04 eV (3%), and lowered no highest saddle by over 0.05 eV, but in two it found only a barrier 0.3 or 0.5 eV (5 or 48%) higher. Of eight with a partial or stray path, it lowered one by 1.05 eV (75% of those barriers' mean). Of 11 with no barrier, it gave a saddle in one. ", "Energies are electronic ones, extrapolated to no smearing, with no zero-point, thermal or entropy terms and no spin–orbit coupling. They hold for this slab and coverage, and the slab's size wasn't varied for this case."], "reacting_bonds": {"mechanism_searched": "One P–F bond parts. The halves were drawn towards open atoms of the surface, but are free to end anywhere, or to part further.", "site_and_mechanism": "with F drawn to Si and P to C", "bonds_to_break": ["F114–P113"], "pairs_that_the_search_drew_together": ["Si97–F114", "C107–P113"]}, "outcome": "No barrier was found along this path. DFT followed it downhill to the reacted state. It starts 0.24 eV below the reactants apart, with the gas's nearest atom 3.3 Å from one of the surface's. The gas can also stay whole, as the adsorbed complex, and the barrier from that is unknown. The lowest product found with no other bond of the gas parted is F (on 1 Si) + PF₂ (on 1 C and 2 Si).", "values": [{"quantity": "barrier from the path's start to its end", "definition": "No saddle was found, in r²SCAN+rVV10. The other methods didn't test that.", "eV": {"r²SCAN+rVV10": 0.0}}, {"quantity": "adsorption energy", "definition": "The energy of the adsorbed complex less that of the reactants apart. It's negative where the gas binds, before it reacts. Only places near the reacting sites were searched.", "eV": {"r²SCAN+rVV10": -0.85, "HSE06-D3(BJ)": -0.9, "rev-vdW-DF2": -0.6, "RPBE": -0.04, "ωB97M-V": -0.7}, "agreement": "The slab's 4 methods with dispersion agree on the sign, and span 0.30 eV, or 35% of r²SCAN+rVV10's value. RPBE, without dispersion, has the same sign as r²SCAN+rVV10.", "zero_point_term_to_add_eV": {"r²SCAN+rVV10": 0.05}}, {"quantity": "reaction energy", "definition": "The energy of the path's end less that of the reactants apart. It's negative where the step releases energy. The product is the minimum in which this path ends, and may not be the lowest.", "eV": {"r²SCAN+rVV10": -2.67, "HSE06-D3(BJ)": -2.67, "rev-vdW-DF2": -2.47, "RPBE": -1.68, "ωB97M-V": -2.64}, "agreement": "The slab's 4 methods with dispersion agree on the sign, and span 0.20 eV, or 7% of r²SCAN+rVV10's value. RPBE, without dispersion, has the same sign as r²SCAN+rVV10.", "zero_point_term_to_add_eV": {"r²SCAN+rVV10": 0.03}}, {"quantity": "reaction energy to the lowest product found", "definition": "The energy of the same bond's splitting, to the lowest product of a separate search over sites and conformers, which a learned potential proposed and DFT relaxed. No path to that product was calculated. This case's series take this value. In it P113 is bonded to F116, F115, C105, Si99 and Si101; F114 is bonded to Si97.", "eV": {"r²SCAN+rVV10": -3.45, "HSE06-D3(BJ)": -3.54, "rev-vdW-DF2": -3.1, "RPBE": -2.37, "ωB97M-V": -3.29}, "agreement": "The slab's 4 methods with dispersion agree on the sign, and span 0.44 eV, or 13% of r²SCAN+rVV10's value. RPBE, without dispersion, has the same sign as r²SCAN+rVV10."}], "notes": ["DFT's first path had no barrier, and ended on the surface, before anything left, at -2.67 eV from the reactants apart in r²SCAN+rVV10. It then tried the proposed paths whose products the potential put lower. That gave a path whose saddles and end reach -2.44 eV, and whose end, which may be no minimum or may have reacted further, lies at -2.44 eV. It was less sound or not clearly better, so this record gives the first. The first's end lies at -2.67 eV."], "states": {"about": "All of these are r²SCAN+rVV10's, unless a key names another method. An atom's number is its place in the cell, and a bonded neighbour is any atom within about 1.3 times the sum of the covalent radii, which at a saddle can be a mere contact. Energies count from the surface before the step, with any arriving gas far away. A slab's gap and edges are those of the whole thin slab at its k-points, surface states and underside included, so they aren't the material's own. Those points omit Γ, so they can overstate even the slab's gap, and serve only to compare states. Where a molecule has no bound empty level, its LUMO is a state of its box. The dipole is the whole cell's, and is positive where its positive end is on top.", "in_order": [{"state": "the surface before the step", "is": "a minimum", "bonded_neighbours_Å": {"Si97": "C105 1.76, C112 1.77, C95 1.85", "C107": "Si99 1.76, Si104 1.77, Si87 1.86"}, "bader_charges_e": {"Si97": 2.76, "C107": -2.78}, "gap_eV": {"r²SCAN+rVV10": 1.4, "HSE06-D3(BJ)": 1.97}, "band_edges_from_the_vacuum_eV": {"r²SCAN+rVV10": {"highest_filled": -5.71, "lowest_empty": -4.3}, "HSE06-D3(BJ)": {"highest_filled": -6.03, "lowest_empty": -4.05}}, "dipole_e_Å": 0.0}, {"state": "the arriving gas", "is": "a molecule of PF₃", "lengths_Å": {"F114–P113": 1.57}, "bonded_neighbours_Å": {"P113": "F114 1.57, F116 1.57, F115 1.57", "F114": "P113 1.57"}, "bader_charges_e": {"P113": 2.46, "F114": -0.82}, "homo_lumo_gap_eV": {"r²SCAN+rVV10": 7.1, "HSE06-D3(BJ)": 8.03}}, {"state": "the adsorbed complex", "is": "a minimum off the path, the lowest that was found with the gas whole, which may lie at another site", "energy_eV": -0.85, "lengths_Å": {"F114–P113": 1.55, "P113–Si103": 2.46, "P113–C108": 3.09}, "bonded_neighbours_Å": {"Si103": "C111 1.78, C108 1.80, C92 1.86, P113 2.46", "C108": "Si100 1.76, Si103 1.80, Si88 1.85", "P113": "F116 1.54, F114 1.55, F115 1.55, Si103 2.46", "F114": "P113 1.55"}, "bader_charges_e": {"Si103": 2.81, "C108": -2.77, "P113": 2.41, "F114": -0.81, "sum over the atoms from the gas": -0.05}, "gap_eV": {"r²SCAN+rVV10": 1.42, "HSE06-D3(BJ)": 1.99}, "dipole_e_Å": 0.17, "other_bonds_since_the_reactants": "Si103–P113 formed"}, {"state": "the path's start", "is": "no minimum, but the point from which DFT's free relaxation began, as the potential's search placed it", "energy_eV": -0.24, "lengths_Å": {"F114–P113": 1.58, "Si97–F114": 3.27, "C107–P113": 3.67}}, {"state": "the path's end", "is": "a minimum", "energy_eV": -2.67, "lengths_Å": {"F114–P113": 2.65, "Si97–F114": 1.61, "C107–P113": 1.86}, "bonded_neighbours_Å": {"Si97": "F114 1.61, C105 1.80, C112 1.82, C95 1.92", "C107": "Si99 1.84, Si104 1.86, Si87 2.01, P113 1.86", "P113": "F115 1.59, F116 1.63, C107 1.86", "F114": "Si97 1.61"}, "bader_charges_e": {"Si97": 3.06, "C107": -2.64, "P113": 2.12, "F114": -0.88, "sum over the atoms from the gas": -0.41}, "gap_eV": {"r²SCAN+rVV10": 1.38, "HSE06-D3(BJ)": 1.96}, "dipole_e_Å": -0.15}]}, "structures": {"about": "Positions in Å of the reacting groups and the atoms that hold them, with the vacuum along +z. The minima and saddles are r²SCAN+rVV10's. The slab is periodic in its plane, so two bonded atoms may be printed a cell apart.", "the path's start": "Si87 6.20 12.59 13.80; C95 6.22 10.70 13.76; Si97 5.15 9.95 15.07; Si99 5.50 14.99 15.06; Si104 3.73 12.49 15.02; C105 5.33 8.21 15.29; C107 5.32 13.25 15.30; C112 3.58 10.76 15.20; P113 6.56 12.09 18.56; F114 5.55 10.94 18.17; F115 7.39 11.26 19.61; F116 5.62 12.83 19.58", "the path's end": "Si87 6.22 12.55 13.76; C95 6.21 10.69 13.76; Si97 5.27 9.98 15.28; Si99 5.47 15.11 15.04; Si104 3.65 12.46 15.06; C105 5.32 8.18 15.27; C107 5.28 13.31 15.36; C112 3.62 10.74 15.17; P113 6.01 13.14 17.07; F114 6.09 10.54 16.55; F115 4.82 12.40 17.81; F116 5.53 14.61 17.56"}, "run_times": ["search for the step's paths with the learned potential PET-MAD and D3(BJ) (116 atoms): 1,273 s on 16 vCPUs (Intel Xeon).", "starts for a second search with the learned potential PET-MAD and D3(BJ) (116 atoms): 322 s on 8 vCPUs (AMD EPYC).", "searches for saddles and their ends with a learned potential, and not DFT (116 atoms): 83 s on one shared H100.", "r²SCAN+rVV10 relaxation, with the learned potential PET-MAD choosing the steps, 16 runs (112 to 116 atoms): 63 to 270 s each on 16 vCPUs (AMD EPYC, AMD EPYC 9755, Intel Xeon, Intel Xeon 6975P-C).", "r²SCAN+rVV10 single point, with a search for lower electronic states, 20 runs (112 to 116 atoms): 70 to 290 s each on 16 vCPUs (AMD EPYC, AMD EPYC 9755, Intel Xeon, Intel Xeon 6975P-C).", "r²SCAN+rVV10 relaxation of a molecule in the DFT code, with the learned potential PET-MAD choosing the steps (4 atoms): 31 s on 8 vCPUs (AMD EPYC).", "r²SCAN+rVV10 single point of a molecule in the DFT code, with a search for lower electronic states (4 atoms): 29 s on 8 vCPUs (AMD EPYC).", "r²SCAN+rVV10 search for saddles and their ends in the DFT code, with the learned potential PET-MAD choosing the steps, 2 runs (116 atoms): 337 to 993 s each on 16 vCPUs (AMD EPYC).", "rev-vdW-DF2 single point, with a search for lower electronic states, 4 runs (112 to 116 atoms): 63 to 114 s each on 16 vCPUs (AMD EPYC, AMD EPYC 9755).", "RPBE single point, with a search for lower electronic states, 4 runs (112 to 116 atoms): 43 to 84 s each on 16 vCPUs (AMD EPYC, AMD EPYC 9755, Intel Xeon).", "HSE06-D3(BJ) single point, with a search for lower electronic states, 3 runs (112 to 116 atoms): 19 to 22 s each on one H100.", "ωB97M-V single point, with a search for lower electronic states, 4 runs (112 to 116 atoms): 40 to 47 s each on one H100.", "rev-vdW-DF2 single point of a molecule in the DFT code, with a search for lower electronic states (4 atoms): 20 s on 8 vCPUs (AMD EPYC).", "RPBE single point of a molecule in the DFT code, with a search for lower electronic states (4 atoms): 9 s on 8 vCPUs (AMD EPYC).", "HSE06-D3(BJ) single point of a molecule in the DFT code, with a search for lower electronic states (4 atoms): 22 s on 8 vCPUs (AMD EPYC).", "ωB97M-V single point of a molecule in the DFT code, with a search for lower electronic states (4 atoms): 47 s on 8 vCPUs (AMD EPYC).", "rev-vdW-DF2 single points on 2 structures in the DFT code, with a search for lower electronic states, 2 runs (116 atoms): 167 to 328 s each on 16 vCPUs (AMD EPYC, Intel Xeon).", "RPBE single points on 2 structures in the DFT code, with a search for lower electronic states, 2 runs (116 atoms): 118 to 122 s each on 16 vCPUs (Intel Xeon).", "HSE06-D3(BJ) single points on 2 structures in the DFT code, with a search for lower electronic states (116 atoms): 40 s on one H100.", "ωB97M-V single points on 2 structures in the DFT code, with a search for lower electronic states (116 atoms): 109 s on one H100.", "r²SCAN+rVV10 force constants by finite differences in the DFT code, 6 runs (112 to 116 atoms): 605 to 1,345 s each on 16 vCPUs (AMD EPYC 9755).", "r²SCAN+rVV10 force constants by finite differences in the DFT code (4 atoms): 97 s on 8 vCPUs (AMD EPYC).", "HSE06-D3(BJ) single point, with a search for lower electronic states (112 atoms): 342 s on 16 vCPUs (AMD EPYC).", "HSE06-D3(BJ) single points on 2 structures in the DFT code, with a search for lower electronic states (116 atoms): 2,578 s on 16 vCPUs (Intel Xeon).", "ωB97M-V single points on 2 structures in the DFT code, with a search for lower electronic states (116 atoms): 4,754 s on 16 vCPUs (Intel Xeon)."]}